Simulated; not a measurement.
{"formula": "ZnIn4P4S", "space_group": "R3m", "property": "lattice thermal conductivity", "of": {"temperature_K": 300}, "method": {"name": "the phonons' Boltzmann equation with three-phonon, four-phonon and isotope scattering, and wave-like tunnelling between branches, on forces from r²SCAN+rVV10", "program": "The DFT code, phono3py 4.13 and FourPhonon 1.3, with our own scripts for the force constants", "known_error": "In our test of r²SCAN near 300 K on 44 crystals that are bonded in three dimensions, it lay typically 13% above single crystals' measured values and 50% above polycrystals', and one in ten was off by a factor of 2."}, "notes": ["The crystal is taken as perfectly ordered, and any mixing of its elements on one kind of site, as in a solid solution, would usually lower the conductivity, and greatly if their masses differ widely.", "The conductivity is a mean over directions, for the perfect lattice as it is at 0 K, whether or not that survives to this temperature.", "The force constants were fitted to the forces in 142 randomly displaced supercells, with Born charges found by perturbation theory with r²SCAN.", "The strongest bonds set the cubic forces' share, which says little of a loosely held atom.", "The carriers' medians are weighted by the heat that each mode carries, and that of the free path needn't be the product of the other two. These medians follow whichever modes still carry the heat, so more scattering can raise them.", "Branches are counted from the lowest at each wavevector.", "The phonons' mesh has 867 wavevectors, and a listed mode's share of the heat is that of all its equivalent wavevectors together. The modes nearest Γ also stand for the longer waves that the mesh misses, so their shares, and those of the lowest frequencies, depend on the mesh. The four-phonon rates are sampled at random, so the lifetime and share of a mode that is scattered mostly that way can be far off.", "Tunnelling between branches is in the conductivity, and is left out of the shares of the heat and of the medians.", "The grains' walls are taken to scatter every phonon. The values by axis within one grain have the bulk crystal's tunnelling.", "An element's sites are numbered in the order in which the structure lists them.", "Wavevectors q are in the reciprocal axes of the conventional cell."], "caution": "The crystal's structure or ground state is in some doubt; see the notes after the results.", "structure": {"cell": {"a": 4.113, "c": 50.026}, "sites": [["Zn", "3a", 0, 0, 0], ["In", "3a", 0, 0, 0.2001], ["In", "3a", 0, 0, 0.3966], ["In", "3a", 0, 0, 0.6015], ["In", "3a", 0, 0, 0.7983], ["P", "3a", 0, 0, 0.0461], ["P", "3a", 0, 0, 0.2513], ["P", "3a", 0, 0, 0.4478], ["P", "3a", 0, 0, 0.8495], ["S", "3a", 0, 0, 0.6516]], "relaxed_in": "r²SCAN+rVV10", "starting_structure": "a calculated one, made by putting other elements into a structure from the Materials Project or the Crystallography Open Database and relaxing it with the learned potential PET-OMat"}, "values": {"conductivity_W_per_m_K": 12, "conductivity_by_axis_W_per_m_K": {"a": 12, "b": 12, "c": 13}, "isotopically_pure_conductivity_W_per_m_K": 12, "conductivity_in_100_nm_grains_W_per_m_K": 5.0, "conductivity_by_axis_within_one_100_nm_grain_W_per_m_K": {"a": 5.7, "b": 5.7, "c": 3.6}, "frequency_below_which_heat_is_carried_in_100_nm_grains_cm-1": {"50%": 59, "90%": 112}, "percent_of_heat_by_the_lowest_three_branches_in_100_nm_grains": 42, "lattice_thermal_diffusivity_mm2_per_s": 7.8, "isochoric_heat_capacity_MJ_per_m3_K": 1.53, "heat_carriers": {"median_free_path_nm": 170, "median_speed_km_per_s": 2.4, "median_lifetime_ps": 69, "percent_of_heat_capacity_that_carries_half_the_heat": 0.92}, "frequency_below_which_heat_is_carried_cm-1": {"50%": 43, "90%": 84}, "percent_of_heat_by_frequency_cm-1": {"0 to 20": 12, "20 to 40": 33, "40 to 60": 29, "60 to 80": 15, "80 to 100": 6, "100 to 120": 2, "over 120": 4}, "percent_of_heat_by_branch": {"1": 22, "2": 18, "3": 12, "4": 5, "5": 17, "6": 3, "7 to 30": 23}, "modes_that_carry_the_most_heat": [{"branch": 5, "at": "q = (0, 0, 1)", "equivalent_wavevectors": 2, "frequency_cm-1": 36, "speed_km_per_s": 5.2, "lifetime_ps": 410, "percent_of_heat": 8.8}, {"branch": 1, "at": "q = (1/17, 0, 0)", "equivalent_wavevectors": 6, "frequency_cm-1": 13, "speed_km_per_s": 2.5, "lifetime_ps": 440, "percent_of_heat": 4.4}, {"branch": 5, "at": "q = (0, 1/17, 1)", "equivalent_wavevectors": 6, "frequency_cm-1": 43, "speed_km_per_s": 4.7, "lifetime_ps": 92, "percent_of_heat": 3.5}, {"branch": 3, "at": "q = (1/17, 0, 0)", "equivalent_wavevectors": 6, "frequency_cm-1": 28, "speed_km_per_s": 5.1, "lifetime_ps": 82, "percent_of_heat": 3.4}, {"branch": 2, "at": "q = (1/17, 0, 0)", "equivalent_wavevectors": 6, "frequency_cm-1": 15, "speed_km_per_s": 2.7, "lifetime_ps": 240, "percent_of_heat": 2.8}, {"branch": 1, "at": "q = (0, 1/17, 1)", "equivalent_wavevectors": 6, "frequency_cm-1": 18, "speed_km_per_s": 2.0, "lifetime_ps": 320, "percent_of_heat": 2.2}, {"branch": 1, "at": "q = (1/17, 0, 1)", "equivalent_wavevectors": 6, "frequency_cm-1": 23, "speed_km_per_s": 2.7, "lifetime_ps": 150, "percent_of_heat": 1.8}, {"branch": 5, "at": "q = (1/17, 0, 1)", "equivalent_wavevectors": 6, "frequency_cm-1": 41, "speed_km_per_s": 3.8, "lifetime_ps": 70, "percent_of_heat": 1.7}], "heat_capacity_weighted_anharmonic_linewidth_percent_of_frequency": 1.5, "cubic_forces_at_classical_thermal_displacements_percent_of_harmonic": 18, "four_phonon_percent_of_heat_carrying_phonons_scattering": 17, "tunnelling_percent_of_conductivity": 1}, "ground_state": {"method": "r²SCAN+rVV10", "program": "dft", "energy_above_hull_meV_per_atom": 38, "magnetic_order": "none"}, "notes_on_the_results": {"notes": ["The conductivity would be 24% higher without four-phonon scattering, and unchanged in the relaxation-time approximation.", "Our own correction for the longest sound waves, which phono3py's mesh samples poorly, gives 15% of the conductivity.", "By the fitted force constants, the lowest optical mode at Γ is 38 cm⁻¹, moving the atoms mostly perpendicular to c, with 76% of its kinetic energy on In (29% on In2 and 25% on In3) and 18% on P; and the lowest mode of the waves that double the cell, at q = (0, 0, 3/2), is 22 cm⁻¹, moving the atoms mostly perpendicular to c, with 76% of its kinetic energy on In (31% on In4 and 22% on In1) and 20% on P. Under 40 cm⁻¹ the fit can be off by tens of cm⁻¹, and can hide a weak instability.", "A separate calculation of its harmonic spectrum, by frozen waves, found no imaginary mode at its own wavevectors.", "The remaining notes are on the crystal's structure and ground state.", "At its size, the gap in r²SCAN+rVV10 is typically 20 to 40% too narrow, by our tests, and can be under half the real one."]}, "run_times": {"this_property": ["Drawing of randomly displaced supercells: 2 s on 4 vCPUs (AMD EPYC).", "r²SCAN+rVV10 single point, 124 runs: from 7 s (50 atoms, 4 k-points) to 27 s (50 atoms, 24 k-points) on 16 vCPUs, summing to 20 min.", "r²SCAN+rVV10 single point, 22 runs: from 15 s (40 atoms, 4 k-points) to 19 s (30 atoms, 8 k-points) on 4 vCPUs (AMD EPYC), summing to 6.2 min.", "r²SCAN DFPT permittivity and Born charges with their ground state (10 atoms, 121 k-points, 289-point k-mesh for the density and further k-points of its own for the field's response): 49 s on 16 vCPUs (AMD EPYC).", "phono3py and FourPhonon, phonon Boltzmann transport with three-phonon scattering and randomly sampled four-phonon processes, after a fit of force constants to given forces (10 atoms, 867 three-phonon q-points): 2.9 min on 16 vCPUs (Intel Xeon).", "Together these used 6.7 vCPU-hours."]}}